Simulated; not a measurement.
{"material": "amorphous SiO₂/largely crystalline HfO₂ with an oxide layer of 75% Dy and 25% Sc", "family": "dipole layers between amorphous silica and largely crystalline hafnia", "design": {"dopant": "Sc", "codopant": "Dy", "share": 75}, "added_cations_1e14_per_cm2": {"Dy": 5.44, "Sc": 1.81}, "method": "Learned potentials made this structure. NEP89 quenched the two films, and PET-MAD relaxed them, and then, with every mass set to 25 u, melted the middle of the stack at 5000 K, held it at 3200 K for 4.5 ps, cooled it to 1400 K in 9 ps and then to 100 K, and relaxed it. r²SCAN in our DFT code at 500 eV (PAW, Γ point, dipole correction) then relaxed it for up to 12 steps, towards 0.12 eV/Å. Atoms tagged 0 stayed where the potentials put them, and those tagged 2 moved as one body. The undoped stacks' and crystalline oxides' values were calculated beforehand in our DFT code, with the same PAW files. A threshold shift is the vacuum step of a blank, which is the same stack with a layer of HfO₂, less this stack's. The learned potential is poor for open 4f shells, so it melted Y in place of Dy, and only the DFT relaxation tells the two apart. There Dy is trivalent, with its 4f electrons held in the core, so their levels are left out of the gap.", "check_against_measurements": "This method missed its check: for six elements, differences between mean shifts were 0.32 V off, where 0.25 was allowed and predicting no change gives 0.44. That supports a large change's direction, and not its size. The other quantities are unchecked. Measured with Dy alone, in other stacks: about −0.25 V from a 1 nm cap, of which an unknown share reached the interface (Van Elshocht et al., Journal of Vacuum Science and Technology B 27, 209, 2009). Measured with Sc alone, in other stacks: −0.05 V for a whole film of its oxide, with fixed charge taken out (Adachi et al., ECS Transactions 11(4), 157, 2007).", "limits": "There is no silicon channel, gate metal or fixed charge, and the layer was put at the interface by hand. The potentials have no explicit long-range electrostatics. PET-MAD's energies favour large dipoles more than r²SCAN's do, so it probably exaggerates differences between layers. The slab's free faces can set its gap. The melt's height is fixed by an assumed volume for each oxide, which the added thickness mostly repeats.", "note": "This is one small glass. Its step scatters from glass to glass by 0.6 to 1.2 V, depending on the layer, so only the mean of many is a prediction. A state's shares are as our DFT code divides it among the atoms, and another division would give other shares.", "caution": "Some of these results are doubtful; see the notes after them.", "zero_of_the_shifts": "The blank only adds HfO₂ to HfO₂, which should shift nothing, yet its vacuum step lies 0.26 ± 0.05 V from that of the stack with no layer, for an unknown cause. So the zero of these shifts is unsure by about that much, and those from the blank were mostly more negative than the measured ones.", "threshold_shift_of_all_cells_V": {"mean": -0.432, "standard_error": 0.078, "cells": 127, "mean_from_the_stack_with_no_layer": -0.169}, "r2SCAN": {"vacuum_step_hafnia_less_silica_eV": -0.406, "slab_gap_eV": 4.154, "highest_filled_state_shares": {"O": 0.95, "Si": 0.0, "Hf": 0.05, "Dy": 0.0, "Sc": 0.0}, "lowest_empty_state_shares": {"O": 0.41, "Si": 0.03, "Hf": 0.24, "Dy": 0.05, "Sc": 0.27}, "threshold_shift_V": -0.544, "largest_force_left_eV_per_angstrom": 0.091, "dopants": {"Dy": {"effective_coordination_number": 5.59, "oxygen_bond_angstrom": 2.266, "share_of_its_oxygens_on_Si": 0.63, "share_of_its_oxygens_on_Hf": 0.44}, "Sc": {"effective_coordination_number": 5.34, "oxygen_bond_angstrom": 2.152, "share_of_its_oxygens_on_Si": 0.5, "share_of_its_oxygens_on_Hf": 0.75}}, "Si_O_Si_bridges": 39, "oxygens_on_one_Si": 18, "O_O_bonds": 0}, "structure_from_the_learned_potentials": {"cell_angstrom": [10.5, 10.5, 29.0], "elements": "O O O O Si O O Si O O O Si O O Si O O Si O O O O O O O O O O Si O Si O Si O O Si O Si O O O O Si O Si O O Si O O Si Si Si O O Si O O O O O Si Si O Si Si O Si Si Si O O O O O O O O O O Hf Hf Hf Hf Hf O Hf O O Hf Hf O O O O O O O O Hf O O O Hf Hf O Hf O O Hf Hf O Hf O O Hf O O O O O O Hf O O Hf Hf Hf O O Hf Hf Hf O Hf O O O O O O O O O O Dy O O Dy O O O O O Sc Dy Sc O Dy O Dy O Dy O", "tags": "01000010101100001000110010110110011101110110101010101000111111100011011021212121222121112212122222112212122111122221211112211211211122221111122111111111111111111111", "positions_angstrom": [[1.927, 1.31, 7.56], [7.912, 1.595, 17.584], [3.949, 4.829, 5.788], [0.362, 1.265, 5.439], [1.901, 1.433, 5.927], [4.692, 8.739, 5.304], [6.026, 6.583, 11.745], [2.369, 4.428, 5.918], [1.311, 1.165, 11.84], [0.579, 6.617, 7.362], [0.478, 6.228, 11.908], [6.995, 5.264, 11.565], [9.398, 4.539, 7.14], [5.057, 4.369, 7.989], [8.849, 8.543, 5.984], [2.846, 0.21, 5.412], [3.635, 0.791, 10.82], [0.757, 1.27, 8.676], [10.086, 7.746, 5.263], [2.122, 8.178, 5.783], [2.236, 9.171, 11.545], [8.592, 5.732, 11.406], [7.41, 8.107, 5.351], [7.438, 3.297, 8.365], [5.126, 2.645, 9.807], [5.612, 6.641, 6.598], [7.331, 7.489, 9.575], [8.561, 0.349, 12.462], [5.364, 5.053, 6.558], [10.185, 2.977, 12.168], [3.572, 2.068, 14.339], [6.166, 9.104, 7.422], [8.04, 3.655, 6.888], [2.179, 3.754, 11.505], [10.456, 5.204, 9.467], [8.614, 8.4, 9.162], [9.86, 1.13, 7.872], [2.174, 0.102, 10.918], [4.714, 1.294, 13.548], [0.667, 2.531, 9.675], [2.357, 2.89, 5.365], [8.368, 9.887, 9.852], [8.417, 0.484, 16.441], [6.804, 4.389, 6.077], [1.0, 2.729, 11.27], [1.598, 4.3, 7.374], [7.071, 4.214, 12.758], [5.981, 8.136, 6.115], [6.468, 1.048, 11.264], [1.528, 5.65, 5.164], [5.106, 1.141, 10.319], [9.491, 1.085, 6.284], [6.043, 3.716, 9.065], [8.904, 10.156, 5.833], [3.611, 9.394, 7.61], [0.962, 7.053, 5.845], [3.793, 3.674, 14.052], [9.832, 7.728, 10.061], [6.681, 9.034, 11.615], [1.258, 0.007, 9.565], [6.504, 4.769, 10.15], [7.621, 10.328, 11.277], [6.179, 7.813, 10.685], [8.875, 8.168, 7.558], [4.966, 9.235, 8.501], [0.256, 5.11, 7.878], [4.889, 8.166, 9.737], [9.989, 6.206, 10.638], [3.306, 9.262, 6.011], [2.769, 7.352, 15.296], [5.412, 0.149, 9.112], [8.444, 2.309, 6.064], [2.554, 6.601, 23.774], [3.532, 8.543, 16.042], [2.55, 1.352, 23.777], [9.973, 0.738, 16.003], [6.052, 9.041, 23.833], [6.233, 3.35, 15.903], [4.299, 1.391, 21.823], [0.124, 8.478, 18.968], [9.553, 5.23, 22.303], [4.302, 2.644, 23.407], [0.803, 7.893, 23.404], [8.249, 3.685, 16.404], [7.801, 7.894, 23.404], [1.254, 7.186, 16.003], [0.986, 6.835, 19.661], [9.314, 0.192, 20.141], [7.801, 1.394, 21.822], [0.802, 2.643, 23.405], [0.377, 3.594, 19.149], [2.553, 9.042, 23.836], [0.791, 5.494, 18.223], [0.804, 4.115, 22.016], [0.798, 1.392, 21.821], [2.553, 3.792, 23.834], [9.551, 6.598, 23.775], [7.799, 6.643, 21.82], [2.534, 5.544, 20.261], [3.707, 9.249, 17.871], [6.05, 6.6, 23.775], [9.552, 3.789, 23.828], [2.608, 0.097, 20.195], [2.555, 10.48, 22.308], [0.707, 10.346, 19.449], [6.052, 1.351, 23.777], [6.052, 5.23, 22.304], [2.28, 3.894, 16.538], [9.821, 5.451, 20.203], [7.869, 5.648, 19.584], [3.844, 1.829, 19.776], [7.802, 9.366, 22.017], [6.052, 10.48, 22.307], [9.553, 9.038, 23.828], [6.053, 3.792, 23.831], [7.775, 1.614, 19.739], [4.3, 6.641, 21.818], [7.239, 0.683, 15.357], [4.448, 5.202, 17.893], [10.234, 3.472, 17.134], [9.044, 3.087, 19.806], [4.302, 4.114, 22.017], [4.302, 7.892, 23.405], [9.171, 5.26, 15.51], [2.739, 7.754, 18.968], [7.803, 2.644, 23.405], [6.918, 9.06, 18.634], [4.24, 4.288, 16.179], [4.302, 9.364, 22.018], [0.952, 4.798, 14.231], [0.672, 5.118, 16.206], [4.256, 6.305, 19.503], [9.554, 10.48, 22.305], [0.806, 9.366, 22.018], [2.553, 5.229, 22.304], [7.802, 4.116, 22.016], [6.5, 10.384, 20.067], [0.156, 9.386, 14.403], [5.778, 2.242, 19.097], [5.18, 8.052, 18.868], [7.684, 4.752, 17.898], [9.552, 1.348, 23.777], [0.801, 6.641, 21.82], [0.523, 1.599, 18.604], [3.633, 5.974, 15.275], [1.779, 1.704, 16.785], [8.788, 2.76, 14.483], [3.729, 0.85, 18.039], [2.63, 5.184, 13.033], [2.517, 7.439, 13.687], [2.399, 3.046, 19.472], [5.982, 5.392, 20.226], [4.005, 2.079, 15.965], [8.524, 9.516, 17.155], [5.652, 1.441, 17.07], [0.831, 8.273, 12.739], [0.11, 9.066, 16.41], [1.592, 9.967, 17.44], [9.418, 4.584, 13.385], [7.921, 7.422, 18.933], [6.775, 2.003, 13.63], [1.998, 1.599, 14.482], [10.306, 1.138, 13.756], [5.678, 9.949, 17.3]]}, "structure_after_r2SCAN": {"cell_angstrom": [10.5, 10.5, 29.0], "elements": "O O O O Si O O Si O O O Si O O Si O O Si O O O O O O O O O O Si O Si O Si O O Si O Si O O O O Si O Si O O Si O O Si Si Si O O Si O O O O O Si Si O Si Si O Si Si Si O O O O O O O O O O Hf Hf Hf Hf Hf O Hf O O Hf Hf O O O O O O O O Hf O O O Hf Hf O Hf O O Hf Hf O Hf O O Hf O O O O O O Hf O O Hf Hf Hf O O Hf Hf Hf O Hf O O O O O O O O O O Dy O O Dy O O O O O Sc Dy Sc O Dy O Dy O Dy O", "tags": "01000010101100001000110010110110011101110110101010101000111111100011011021212121222121112212122222112212122111122221211112211211211122221111122111111111111111111111", "positions_angstrom": [[1.927, 1.31, 7.56], [7.879, 1.52, 17.591], [3.949, 4.829, 5.788], [0.362, 1.265, 5.439], [1.901, 1.433, 5.927], [4.692, 8.739, 5.304], [6.011, 6.575, 11.728], [2.369, 4.428, 5.918], [1.296, 1.153, 11.836], [0.579, 6.617, 7.362], [0.399, 6.178, 11.946], [6.951, 5.235, 11.591], [9.398, 4.539, 7.14], [5.057, 4.369, 7.989], [8.849, 8.543, 5.984], [2.846, 0.21, 5.412], [3.628, 0.722, 10.822], [0.757, 1.27, 8.676], [10.086, 7.746, 5.263], [2.122, 8.178, 5.783], [2.162, 9.137, 11.542], [8.542, 5.677, 11.377], [7.41, 8.107, 5.351], [7.438, 3.297, 8.365], [5.091, 2.574, 9.739], [5.612, 6.641, 6.598], [7.307, 7.468, 9.545], [8.603, 0.28, 12.438], [5.364, 5.053, 6.558], [10.149, 2.958, 12.162], [3.52, 2.005, 14.344], [6.166, 9.104, 7.422], [8.04, 3.655, 6.888], [2.141, 3.742, 11.503], [10.444, 5.198, 9.462], [8.598, 8.384, 9.164], [9.86, 1.13, 7.872], [2.145, 0.074, 10.926], [4.667, 1.243, 13.552], [0.65, 2.526, 9.671], [2.357, 2.89, 5.365], [8.357, 9.873, 9.835], [8.394, 0.417, 16.449], [6.804, 4.389, 6.077], [0.967, 2.712, 11.275], [1.598, 4.3, 7.374], [7.029, 4.227, 12.818], [5.981, 8.136, 6.115], [6.464, 1.039, 11.287], [1.528, 5.65, 5.164], [5.099, 1.103, 10.343], [9.491, 1.085, 6.284], [6.022, 3.674, 9.063], [8.904, 10.156, 5.833], [3.611, 9.394, 7.61], [0.962, 7.053, 5.845], [3.73, 3.613, 14.055], [9.795, 7.694, 10.077], [6.676, 9.021, 11.584], [1.248, 0.001, 9.556], [6.421, 4.676, 10.214], [7.622, 10.318, 11.273], [6.163, 7.797, 10.666], [8.875, 8.168, 7.558], [4.966, 9.235, 8.501], [0.256, 5.11, 7.878], [4.869, 8.142, 9.716], [9.945, 6.166, 10.65], [3.306, 9.262, 6.011], [2.693, 7.297, 15.305], [5.449, 0.111, 9.144], [8.444, 2.309, 6.064], [2.5, 6.545, 23.779], [3.478, 8.472, 16.054], [2.496, 1.296, 23.782], [9.952, 0.688, 16.029], [5.998, 8.985, 23.838], [6.217, 3.247, 15.842], [4.245, 1.335, 21.828], [0.069, 8.406, 18.952], [9.499, 5.174, 22.308], [4.248, 2.589, 23.412], [0.749, 7.837, 23.41], [8.234, 3.619, 16.42], [7.747, 7.838, 23.41], [1.193, 7.121, 16.024], [0.93, 6.768, 19.667], [9.26, 0.116, 20.146], [7.747, 1.338, 21.827], [0.748, 2.587, 23.411], [0.352, 3.525, 19.185], [2.499, 8.986, 23.842], [0.73, 5.424, 18.234], [0.75, 4.059, 22.022], [0.744, 1.337, 21.826], [2.499, 3.737, 23.84], [9.497, 6.542, 23.78], [7.746, 6.588, 21.825], [2.479, 5.482, 20.259], [3.639, 9.187, 17.882], [5.996, 6.544, 23.78], [9.498, 3.733, 23.833], [2.563, 0.013, 20.194], [2.501, 10.424, 22.313], [0.653, 10.277, 19.466], [5.998, 1.296, 23.782], [5.998, 5.174, 22.309], [2.248, 3.826, 16.567], [9.761, 5.394, 20.202], [7.807, 5.586, 19.594], [3.809, 1.741, 19.781], [7.748, 9.311, 22.022], [5.998, 10.424, 22.312], [9.499, 8.982, 23.833], [5.999, 3.736, 23.837], [7.747, 1.546, 19.751], [4.246, 6.586, 21.823], [7.243, 0.622, 15.341], [4.411, 5.161, 17.877], [10.21, 3.384, 17.144], [9.05, 2.981, 19.856], [4.248, 4.059, 22.022], [4.248, 7.836, 23.41], [9.132, 5.201, 15.544], [2.675, 7.675, 18.945], [7.749, 2.589, 23.41], [6.847, 8.988, 18.632], [4.179, 4.235, 16.176], [4.248, 9.309, 22.023], [0.908, 4.703, 14.255], [0.63, 5.038, 16.23], [4.202, 6.246, 19.506], [9.5, 10.424, 22.31], [0.752, 9.31, 22.023], [2.499, 5.174, 22.31], [7.748, 4.06, 22.021], [6.451, 10.316, 20.067], [0.101, 9.334, 14.425], [5.731, 2.164, 19.085], [5.111, 8.013, 18.902], [7.634, 4.602, 17.95], [9.499, 1.292, 23.783], [0.747, 6.585, 21.825], [0.496, 1.531, 18.63], [3.543, 5.91, 15.267], [1.728, 1.632, 16.8], [8.778, 2.718, 14.482], [3.671, 0.796, 18.03], [2.569, 5.145, 13.059], [2.413, 7.399, 13.704], [2.376, 2.968, 19.501], [5.921, 5.339, 20.228], [3.956, 2.028, 15.968], [8.488, 9.448, 17.152], [5.604, 1.379, 17.081], [0.751, 8.245, 12.742], [0.061, 9.003, 16.443], [1.55, 9.902, 17.458], [9.383, 4.557, 13.401], [7.837, 7.326, 18.871], [6.707, 2.021, 13.722], [1.95, 1.53, 14.494], [10.266, 1.103, 13.777], [5.627, 9.888, 17.298]]}, "notes_on_the_results": {"known_limit": "Where our DFT code holds a lanthanide's 4f shell in the core, it uses pslibrary's PAW files with an added f projector. That projector was set by agreement with VASP, so a repeat in VASP isn't wholly independent. "}, "run_times": ["melt and quench of 2 cells with the learned potential PET-MAD, 64 runs (164 atoms): 2,870 to 5,125 s each on 4 vCPUs (AMD EPYC).", "r²SCAN relaxation in our DFT code, 128 runs (164 atoms): 122 to 1,159 s each on 16 vCPUs (AMD EPYC, Intel Xeon).", "HSE06 single point in our DFT code, 4 runs (164 atoms): 461 to 818 s each on 16 vCPUs (AMD EPYC, Intel Xeon)."]}